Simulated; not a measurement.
{"formula": "MnIr", "space_group": "P4/mmm", "property": "magnetic moments under pressure", "method": {"name": "r²SCAN, from cells of slightly less and more volume with the shape and atoms relaxed, at 0 K", "program": "dft", "known_error": "In our tests of r²SCAN on three strongly magnetic metals, the net moment's fall with pressure was within 12% of the measured one in two of them, but three times too small in YFe₂, and in 29 crystals whose d ln m/d ln V was 1 or more, another meta-GGA found no magnetic order in half, and typically differed by a factor of two in the rest."}, "notes": ["r²SCAN can give V, Cr or Mn moments that are too large, or that the real metal lacks, and may then make it far too soft. In one test, on ten metals in which a third or more of the atoms were of those elements and had at least 1 μB, three bulk moduli were 24 to 43% below the measured ones, and the rest within 18%.", "The values leave out spin–orbit coupling.", "The remaining notes are on the crystal's structure and ground state.", "r²SCAN can give a metal moments that are too large, or that the real one lacks, and can choose the wrong order.", "r²SCAN's large moments on Mn made several metals' volumes over 5% too large in our tests."], "structure": {"cell": {"a": 2.739, "c": 3.613}, "sites": [["Mn", "1a", 0, 0, 0], ["Ir", "1d", 0.5, 0.5, 0.5]], "relaxed_in": "r²SCAN", "starting_structure": "a measured one from the Crystallography Open Database"}, "values": {"log_moment_slope_with_log_volume": 0.95, "hydrostatic_bulk_modulus_GPa": 224}, "ground_state": {"method": "r²SCAN", "program": "dft", "energy_above_hull_meV_per_atom": 0, "magnetic_order": "antiferromagnetic"}, "notes_on_the_results": {"notes": ["With 2% less and more volume (steps of 0.02 in ln V), and the shape and atoms relaxed, in the same magnetic order, the pressure changes by +4.70 and −4.24 GPa, which is a bulk modulus of 224 GPa. Each 1% of volume changes a by 0.33% and c by 0.34%.", "The integral of the spin density's size, which is 1.93 μB per atom, changes by −1.93% when squeezed and by +1.89% when stretched, so d ln m/d ln V is 0.95."]}, "run_times": {"this_property": ["r²SCAN relaxation in a fixed cell, 5 runs (4 atoms, 3,744 k-points, spin-polarised, 1 step): 9 to 15 s each on 16 vCPUs, summing to 57 s."]}}